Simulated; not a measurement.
{"defect": "interstitial F", "place": "0.0 Å into the amorphous InGa₃Zn₂O₈ from interface 1, amorphous InGa₃Zn₂O₈ under amorphous HfO₂", "stack": "amorphous HfO₂ on amorphous InGa₃Zn₂O₈", "series": ["interstitial F in a stack of amorphous HfO₂ on amorphous InGa₃Zn₂O₈, by its depth at interface 1, amorphous InGa₃Zn₂O₈ under amorphous HfO₂"], "model": "The clean cell has 260 atoms and is 11.0 × 11.0 Å in the plane. It repeats 14 Å of amorphous InGa₃Zn₂O₈ and 12 Å of amorphous HfO₂, with no vacuum. The periodic stack has 14 Å of amorphous InGa₃Zn₂O₈ and 12 Å of amorphous HfO₂, with two abrupt interfaces and no hydrogen. Both glasses were melted and quenched together, with walls to keep their cations from mixing, on the learned potential NEP89, and then annealed on the learned potential PET-MAD, while a restraint kept the layers from polarising along the normal. This one was chosen from 8 that r²SCAN relaxed, by their energies, gaps, built-in fields and odd coordinations. It was quenched as InGaZnO₄, and Ga then replaced half of the In, evenly in depth and on the sites with fewer neighbours. r²SCAN aged it by keeping whichever of 601 local disturbances lowered it, and relaxed its atoms and its period at a fixed area. The glass rearranged on that replacement, with atoms moving by up to 2.3 Å, so a site may have other neighbours than in the InGaZnO₄ stack. It is one model of many possible local structures.", "method": "Plane-wave PAW DFT in our DFT code, with waves that fade out about a cutoff of 510 eV and end at 561, the one k-point (¼, ¼, ¼) and 0.01 eV of Gaussian smearing. The meta-GGA r²SCAN and the screened hybrid HSE06 each relaxed all the atoms, at a fixed lattice. The learned potential PET-MAD, which knows no charge, relaxed 76 starts near this site and proposed 32 forms. Rough neutral single points, and then the relaxed states' orbitals, suggested which charges could be stable with the Fermi level between about 0.0 and 4.5 eV on HSE06's scale below. No charge past ±4 was tried, nor past ±2 in a cell that differs from the clean one only by an O atom or an added H. r²SCAN relaxed the likeliest forms, and some that were built by rule, with the charge +1, 0 or −1. In each charge that it held, it also relaxed any new form among the lowest two that another learned potential found from those forms and 32 or more distortions. That search had two rounds, whose starts and forms are counted together, repeats included. The second had more and other distortions, and handed up to twice as many forms to r²SCAN. HSE06 relaxed the lowest of them and further starts, with the charge +1, 0 or −1. Each charge's lowest state was then solved again, in every functional, with a free spin and a search for lower electronic states. A charge counts only if it stays at the defect. Its periodic images are removed by this study's own solution of Komsa and Pasquarello's model, with a Gaussian charge and a fitted dipole between layers of calculated permittivity, lined up at the far atoms. As a check, HSE06 relaxed each state again in a cell of twice the area, without that search. A layer's band edges are calculated apart, in the same functional on a k-mesh, and lined up by the potential at its inner atoms. They are the bulk material's, and lack a thin layer's confinement, though a monolayer's are those of the lone sheet. A crystal's have r²SCAN's shift from spin–orbit coupling, which nothing else has, and a glass's lie in the tails of its bands. No energy has vibrations or temperature.", "known_errors": "Against 10 measured levels of dangling bonds at Si and SiC under SiO₂, HSE06 was 0.58 eV off on average (28% of the gap). That failed our check, as it did no better between like cases than predicting no change. On Si its +1/0 levels were on average 0.31 eV too low (28%), and its 0/−1 levels 0.13 eV too high (12%). On SiC those of a C adatom over a second-layer C, which may not be the measured centre, were 2.01 eV too high (62%). Against 46 measured levels of main-group defects in bulk crystals, placed in the middle of such stacks' channels, HSE06 gave a value for 43, and was 0.13 eV off on average (7% of the gap). That missed our marks, but beat predicting no change between like cases. Against 24 measured levels of transition metals placed likewise, HSE06 was 0.18 eV off on average (13% of the gap). That passed our check. Against 9 measured levels in insulators, which are less surely assigned, HSE06 gave a value for 7, and was 0.54 eV off on average (8% of the insulator's calculated gap), mostly too low. That missed our marks, but beat predicting no change between like cases. Against 36 measured valence offsets at insulators, HSE06 was 0.73 eV off on average (36% of their size), mostly too low. That missed our marks, but beat predicting no change between like cases. HSE06's isotropic hyperfine couplings were a median of 22% from 9 measured ones. That missed our marks, but beat predicting no change between like cases. A 4×4 k-mesh moved r²SCAN's formation energies of seven defects by up to 0.03 eV (about 1%) in a stack on Si that is 12 Å wide, and a Si vacancy's by 0.18 eV (about 5%) in one of 11 Å. The search for forms had one round unless the method says two, and it can miss a lower one, above all in a glass. After one round, a harder search put some charge over 0.1 eV lower in r²SCAN in 18 of 70 random defects, by 0.55 eV on average (19% of those formation energies) and up to 1.3. After two, a third round did so in 8 of 50 others, by 0.47 eV on average (23% of those formation energies) and up to 1.0. A state with fewer than two unpaired electrons had our DFT code's light search for lower electronic states, and its standard one lowered none of 180 such states. In 139 defects, VASP's r²SCAN levels on the same structures differed by 0.02 eV on average (0.8% of the first layer's HSE06 gap).", "notes": ["In charge −1 the atoms ended in different forms in HSE06 and r²SCAN, so part of their difference is one of structure.", "In HSE06's charge +1 the stack's own anions have bonded to each other (O91–O113), which takes two holes. A level that makes such a bond may be the stack's own, and the search reaches it beside only some defects.", "A level within about 1 eV of an edge of amorphous InGa₃Zn₂O₈ may be that of a carrier which the glass traps by itself, beside the defect.", "In HSE06 the valence band of amorphous HfO₂ reaches into the gap of amorphous InGa₃Zn₂O₈, to 0.56 eV, so a level or a Fermi level under that lies in that band."], "conventions": "Edges, levels and orbitals count from each functional's own valence edge of amorphous InGa₃Zn₂O₈, where that layer comes nearest to the defect. A formation energy has the Fermi level there, and exchanges atoms with F₂ molecules. Atoms keep their numbers in the clean stack. The near atoms' places count from the defect's centre, with z across the layers. Each is at its periodic image nearest that, so a bond may cross the cell's edge. An IAO charge is an atom's charge in our DFT code's intrinsic atomic orbitals. A distortion includes any shift of whole layers against each other, which so small a cell can exaggerate.", "band_edges_eV": {"HSE06": {"amorphous InGa₃Zn₂O₈": {"valence": 0.0, "conduction": 2.86}, "amorphous HfO₂": {"valence": 0.56, "conduction": 6.11}}, "HISS": {"amorphous InGa₃Zn₂O₈": {"valence": 0.0, "conduction": 3.81}, "amorphous HfO₂": {"valence": 0.59, "conduction": 6.95}}, "TASK": {"amorphous InGa₃Zn₂O₈": {"valence": 0.0, "conduction": 2.71}, "amorphous HfO₂": {"valence": 0.42, "conduction": 5.74}}, "r²SCAN": {"amorphous InGa₃Zn₂O₈": {"valence": 0.0, "conduction": 1.71}, "amorphous HfO₂": {"valence": 0.45, "conduction": 4.9}}}, "lowest held charges as the Fermi level rises through the gap of amorphous InGa₃Zn₂O₈": {"HSE06": ["+1", "−1"], "HISS": ["+1", "−1"], "TASK": ["+1", "−1"], "r²SCAN": ["+1", "−1"]}, "charge_transition_levels": [{"charges": "+1/0", "eV": {"HSE06": 2.48, "HISS": 3.1, "TASK": 1.29, "r²SCAN": 1.33}, "against amorphous InGa₃Zn₂O₈": {"in the gap": ["HSE06", "HISS", "TASK", "r²SCAN"]}, "in_HSE06": {"both_charges_can_be_the_lowest": false, "mass_weighted_distortion_angstrom_root_u": 16.8, "note": "The two charges differ in their bonds, so the distortion and any relaxation energy include that rebonding, which may have a barrier.", "from the edges of amorphous InGa₃Zn₂O₈, eV": {"over_valence": 2.48, "under_conduction": 0.38}, "from the edges of amorphous HfO₂, eV": {"over_valence": 1.92, "under_conduction": 3.63}, "eV in a cell of twice the area": 2.54}}, {"charges": "+1/−1", "eV": {"HSE06": 1.92, "HISS": 2.45, "TASK": 0.92, "r²SCAN": 0.96}, "against amorphous InGa₃Zn₂O₈": {"in the gap": ["HSE06", "HISS", "TASK", "r²SCAN"]}, "in_HSE06": {"both_charges_can_be_the_lowest": true, "mass_weighted_distortion_angstrom_root_u": 18.3, "note": "The two charges differ in their bonds, so the distortion and any relaxation energy include that rebonding, which may have a barrier.", "from the edges of amorphous InGa₃Zn₂O₈, eV": {"over_valence": 1.92, "under_conduction": 0.94}, "from the edges of amorphous HfO₂, eV": {"over_valence": 1.36, "under_conduction": 4.19}, "eV in a cell of twice the area": 1.99}}, {"charges": "0/−1", "eV": {"HSE06": 1.36, "HISS": 1.8, "TASK": 0.55, "r²SCAN": 0.59}, "against amorphous InGa₃Zn₂O₈": {"in the gap": ["HSE06", "HISS", "TASK", "r²SCAN"]}, "in_HSE06": {"both_charges_can_be_the_lowest": false, "mass_weighted_distortion_angstrom_root_u": 10.3, "note": "The two charges differ in their bonds, so the distortion and any relaxation energy include that rebonding, which may have a barrier.", "from the edges of amorphous InGa₃Zn₂O₈, eV": {"over_valence": 1.36, "under_conduction": 1.5}, "from the edges of amorphous HfO₂, eV": {"over_valence": 0.8, "under_conduction": 4.75}, "at the fixed atoms of charge 0": {"vertical_level_eV": 3.27, "relaxation_energy_eV": 1.91}, "eV in a cell of twice the area": 1.45}}], "U = E(q+1) + E(q−1) − 2E(q), in eV, by q": {"0": {"HSE06": -1.12, "HISS": -1.3, "TASK": -0.74, "r²SCAN": -0.75}}, "charge_states": [{"charge": "+1", "formation_energy_eV": {"HSE06": -3.36, "HISS": -4.06, "r²SCAN": -2.63}, "in_HSE06": {"net_spin_moment_mu_B": 0, "atoms": [{"atom": "F261", "bonds_angstrom": {"Hf178": 2.306, "Hf144": 2.329}, "bond_angles_degrees": [88.0], "iao_charge": -0.6}, {"atom": "Ga2", "bonds_angstrom": {"O78": 1.874, "O249": 1.905, "O90": 1.931, "O212": 1.983, "O195": 2.02}, "iao_charge": 1.07, "iao_charge_in_the_clean_stack": 1.06}, {"atom": "O91", "bonds_angstrom": {"O113": 1.456, "Hf147": 2.236, "Hf144": 2.271}, "bond_angles_degrees": [64.5, 105.0, 165.7], "iao_charge": -0.44, "iao_charge_in_the_clean_stack": -0.76}, {"atom": "O64", "bonds_angstrom": {"Hf146": 2.064, "Hf159": 2.198, "Hf173": 2.34}, "bond_angles_degrees": [98.3, 101.1, 149.1], "iao_charge": -0.83, "iao_charge_in_the_clean_stack": -0.82}, {"atom": "Hf180", "bonds_angstrom": {"O199": 2.086, "O139": 2.091, "O87": 2.095, "O239": 2.114, "O246": 2.17, "O92": 2.171}, "iao_charge": 1.61, "iao_charge_in_the_clean_stack": 1.6}], "new_bonds_angstrom": {"O64–Hf173": 2.34, "O91–O113": 1.46, "O136–Hf147": 2.26, "Hf144–F261": 2.33, "Hf178–F261": 2.31}, "broken_bonds_angstrom": {"Ga2–O91": 3.06, "O64–Hf180": 2.88}, "largest_move_of_a_host_atom_angstrom": {"within 5 Å": 1.18, "beyond": 0.65}, "included_correction_for_periodic_images_eV": 0.05, "near_atoms_angstrom": {"F261": [0.18, -0.24, 0.05], "Zn57": [0.07, 2.01, 0.85], "Hf178": [0.27, -1.17, 2.15], "O193": [1.33, 0.59, 2.0], "Hf144": [2.46, 0.22, 0.24], "O117": [-1.61, -0.31, 2.04], "O113": [1.93, -1.81, 0.4], "O237": [1.82, 2.08, -0.23], "O212": [2.2, -0.16, -1.86], "O227": [-0.59, 1.54, -2.45], "O257": [-2.62, -1.41, -0.57], "Ga12": [0.8, 0.5, -2.88], "Zn51": [-1.45, -1.82, -1.97], "O85": [-1.17, 2.95, -0.27], "In23": [1.62, -2.38, -1.74], "O196": [0.12, -1.19, -3.17], "O114": [-0.27, -3.2, -1.12], "O91": [3.38, -1.85, 0.29], "O195": [4.27, 0.93, -0.82], "Ga2": [4.11, -0.43, -2.31], "O90": [3.45, -2.17, -2.81], "Hf146": [-2.6, 3.51, 2.74], "Hf147": [3.93, -3.97, 0.77], "O78": [-5.32, -1.31, -1.79], "O249": [4.61, 0.16, -4.05], "O239": [-1.38, 4.33, 4.34], "O139": [-2.76, -4.13, 4.06], "Hf173": [-4.13, -4.53, 2.62], "O64": [-4.03, 4.48, 3.85], "O92": [-1.77, -3.22, 6.22], "Hf159": [-5.08, 2.78, 4.78], "Hf180": [-2.21, -5.29, 5.71], "O87": [-0.29, 5.49, 6.53], "O246": [-4.05, -4.39, 6.41], "O199": [-2.52, 4.46, 7.34]}}, "change of HSE06's formation energy in a cell of twice the area, eV": -0.02, "higher_forms_without_the_electronic_search": {"r²SCAN": [{"eV_higher": 0.88, "net_spin_moment_mu_B": 0, "new_bonds_angstrom": {"Ga12–F261": 2.02, "Zn51–O113": 1.93, "Zn51–F261": 2.02, "O64–Hf173": 2.14, "O89–Hf174": 2.27, "O136–Hf147": 2.64, "O196–O235": 1.48}, "broken_bonds_angstrom": {"Ga2–O91": 2.62, "Ga8–O235": 2.73, "In23–O196": 3.45, "Zn51–O196": 4.3, "Zn51–O209": 3.53, "O64–Hf180": 2.96, "O89–Hf173": 2.91, "O109–Hf147": 3.1}}, {"eV_higher": 0.92, "net_spin_moment_mu_B": 0, "new_bonds_angstrom": {"Ga12–F261": 2.01, "In23–F261": 2.38, "Zn51–F261": 2.06, "O64–Hf173": 2.17, "O89–Hf174": 2.32, "O136–Hf147": 2.83, "O196–O235": 1.48}, "broken_bonds_angstrom": {"Ga8–O235": 2.72, "In23–O196": 3.45, "Zn51–O196": 4.1, "O64–Hf180": 2.87, "O89–Hf173": 2.88, "O109–Hf147": 3.12}}]}}, {"charge": "0", "formation_energy_eV": {"HSE06": -0.88, "HISS": -0.96, "r²SCAN": -1.29}, "in_HSE06": {"net_spin_moment_mu_B": 1, "atoms": [{"atom": "F261", "bonds_angstrom": {"Zn57": 2.016, "Hf178": 2.382, "Hf144": 2.473}, "bond_angles_degrees": [83.9, 85.0, 97.7], "iao_charge": -0.64}, {"atom": "O91", "bonds_angstrom": {"Hf147": 2.013, "Hf144": 2.17, "Ga2": 2.297}, "bond_angles_degrees": [87.1, 133.3, 136.8], "iao_charge": -0.54, "iao_charge_in_the_clean_stack": -0.76}, {"atom": "O113", "bonds_angstrom": {"Hf144": 2.073, "In23": 2.205, "Hf178": 2.261}, "bond_angles_degrees": [97.0, 100.0, 132.6], "iao_charge": -0.65, "iao_charge_in_the_clean_stack": -0.79}, {"atom": "Zn60", "bonds_angstrom": {"O109": 1.939, "O72": 1.966, "O237": 2.047, "O82": 2.051}, "bond_angles_degrees": [79.0, 79.5, 113.8, 114.1, 134.6, 137.4], "iao_charge": 1.52, "iao_charge_in_the_clean_stack": 1.51}, {"atom": "O259", "bonds_angstrom": {"Zn58": 1.891, "Hf147": 2.038, "In23": 2.113}, "bond_angles_degrees": [97.9, 108.5, 130.3], "iao_charge": -0.99, "iao_charge_in_the_clean_stack": -1.08}, {"atom": "O89", "bonds_angstrom": {"Hf172": 2.111, "Hf147": 2.183, "Hf174": 2.294}, "bond_angles_degrees": [96.2, 129.0, 133.6], "iao_charge": -0.84, "iao_charge_in_the_clean_stack": -0.81}, {"atom": "Hf173", "bonds_angstrom": {"O136": 2.024, "O139": 2.03, "O229": 2.086, "O210": 2.108, "O64": 2.22, "O243": 2.278}, "iao_charge": 1.54, "iao_charge_in_the_clean_stack": 1.55}, {"atom": "O109", "bonds_angstrom": {"Zn60": 1.939, "Hf171": 1.981, "Hf170": 2.107}, "bond_angles_degrees": [103.4, 116.4, 121.8], "iao_charge": -0.93, "iao_charge_in_the_clean_stack": -0.94}], "new_bonds_angstrom": {"Zn57–F261": 2.02, "Zn60–O237": 2.05, "O64–Hf173": 2.22, "O89–Hf174": 2.29, "Hf144–F261": 2.47, "Hf178–F261": 2.38}, "broken_bonds_angstrom": {"Zn60–O259": 3.17, "O89–Hf173": 2.89, "O109–Hf147": 3.1}, "largest_move_of_a_host_atom_angstrom": {"within 5 Å": 0.95, "beyond": 0.56}, "hirshfeld_spins": {"O91": 0.52, "O113": 0.38}, "hyperfine_couplings_MHz": [{"atom": "O91", "isotope": "O-17", "isotropic": -44.3, "principal_values": [-229.9, 48.2, 48.9]}, {"atom": "O113", "isotope": "O-17", "isotropic": -77.4, "principal_values": [-211.7, -10.9, -9.8]}, {"atom": "F261", "isotope": "F-19", "isotropic": 16.9, "principal_values": [-2.5, -1.9, 55.2]}, {"atom": "O78", "isotope": "O-17", "isotropic": -7.4, "principal_values": [-20.7, -0.7, -0.6]}], "included_correction_for_periodic_images_eV": 0.0, "near_atoms_angstrom": {"F261": [0.0, 0.0, 0.0], "Zn57": [-0.13, 1.85, 0.8], "Hf178": [0.18, -1.21, 2.04], "O113": [1.73, -1.65, 0.46], "O193": [1.31, 0.52, 2.03], "Hf144": [2.44, 0.29, 0.26], "O117": [-1.72, -0.47, 2.03], "O212": [2.13, 0.03, -1.85], "O237": [1.82, 2.26, -0.11], "O227": [-0.65, 1.63, -2.47], "Ga12": [0.73, 0.58, -2.9], "Zn51": [-1.52, -1.84, -1.92], "O257": [-2.75, -1.51, -0.55], "In23": [1.58, -2.22, -1.67], "O85": [-1.18, 3.04, -0.27], "O196": [0.04, -1.12, -3.13], "O114": [-0.28, -3.17, -1.1], "O91": [3.72, -1.39, -0.24], "Hf174": [-3.47, -1.55, 1.58], "Zn60": [1.44, 4.26, 0.13], "Ga2": [4.06, -0.37, -2.27], "O259": [2.51, -3.9, -0.78], "O210": [-3.0, -3.48, 1.31], "O82": [2.22, 4.23, -1.77], "Hf147": [3.93, -3.24, 0.52], "Hf170": [1.26, -4.56, 2.43], "O72": [0.1, 5.3, 1.13], "O109": [2.57, 5.12, 1.44], "O229": [-2.57, 5.13, 1.64], "Hf172": [4.21, -2.4, 3.6], "Zn58": [2.67, -4.96, -2.34], "Hf171": [3.82, 4.09, 2.58], "O89": [5.44, -2.46, 1.89], "O139": [-2.64, -4.17, 4.09], "Hf173": [-3.99, -4.75, 2.68], "O64": [-3.9, 4.44, 3.96], "O243": [-5.18, -3.62, 4.26], "O136": [5.37, 5.4, 1.87]}}, "change of HSE06's formation energy in a cell of twice the area, eV": 0.03, "higher_forms_without_the_electronic_search": {"r²SCAN": [{"eV_higher": 0.35, "net_spin_moment_mu_B": 1, "new_bonds_angstrom": {"Ga12–F261": 2.07, "In23–F261": 2.29, "Zn51–F261": 2.0, "O64–Hf173": 2.18, "O89–Hf174": 2.3}, "broken_bonds_angstrom": {"In23–O196": 3.38, "Zn51–O196": 3.94, "O64–Hf180": 2.86, "O89–Hf173": 2.88, "O109–Hf147": 3.13}}]}}, {"charge": "−1", "formation_energy_eV": {"HSE06": 0.49, "HISS": 0.84, "r²SCAN": -0.71}, "in_HSE06": {"net_spin_moment_mu_B": 0, "atoms": [{"atom": "F261", "bonds_angstrom": {"Zn57": 2.103, "Hf178": 2.177, "Hf144": 2.726}, "bond_angles_degrees": [79.4, 80.6, 104.8], "iao_charge": -0.63}, {"atom": "O89", "bonds_angstrom": {"Hf172": 2.099, "Hf147": 2.125, "Hf174": 2.256}, "bond_angles_degrees": [98.5, 128.5, 132.2], "iao_charge": -0.82, "iao_charge_in_the_clean_stack": -0.81}, {"atom": "Hf173", "bonds_angstrom": {"O136": 2.011, "O139": 2.037, "O229": 2.082, "O210": 2.101, "O64": 2.175, "O243": 2.277}, "iao_charge": 1.53, "iao_charge_in_the_clean_stack": 1.55}, {"atom": "O109", "bonds_angstrom": {"Zn60": 1.912, "Hf171": 1.956, "Hf170": 2.113}, "bond_angles_degrees": [95.9, 121.8, 138.6], "iao_charge": -0.92, "iao_charge_in_the_clean_stack": -0.94}, {"atom": "Hf147", "bonds_angstrom": {"O91": 1.942, "O63": 1.972, "O242": 2.028, "O89": 2.125, "O259": 2.16, "O113": 2.771}, "iao_charge": 1.53, "iao_charge_in_the_clean_stack": 1.51}], "new_bonds_angstrom": {"Zn57–F261": 2.1, "O64–Hf173": 2.18, "O89–Hf174": 2.26, "O113–Hf147": 2.77, "Hf144–F261": 2.73, "Hf178–F261": 2.18}, "broken_bonds_angstrom": {"O89–Hf173": 3.03, "O109–Hf147": 3.22}, "largest_move_of_a_host_atom_angstrom": {"within 5 Å": 0.83, "beyond": 0.51}, "included_correction_for_periodic_images_eV": 0.05, "near_atoms_angstrom": {"F261": [-0.21, 0.11, 0.09], "Hf178": [0.06, -1.1, 1.88], "Zn57": [0.08, 2.09, 0.72], "O113": [1.57, -1.62, 0.49], "O193": [1.37, 0.5, 2.03], "Hf144": [2.51, 0.18, 0.27], "O237": [1.84, 2.08, -0.21], "O117": [-1.86, -0.41, 2.06], "O212": [2.14, -0.05, -1.88], "Ga12": [0.75, 0.6, -2.87], "O227": [-0.62, 1.68, -2.47], "Zn51": [-1.51, -1.8, -1.94], "In23": [1.6, -2.2, -1.59], "O257": [-2.74, -1.56, -0.53], "O196": [0.0, -1.08, -3.14], "O85": [-1.21, 3.1, -0.27], "O114": [-0.28, -3.15, -1.12], "O91": [3.86, -1.38, -0.43], "Hf174": [-3.54, -1.54, 1.6], "O259": [2.42, -4.0, -0.74], "O210": [-3.08, -3.49, 1.33], "Hf147": [3.93, -3.08, 0.5], "O242": [3.0, -3.46, 2.27], "Hf170": [1.23, -4.46, 2.46], "Zn60": [1.63, 5.12, -0.14], "O229": [-2.53, 5.14, 1.66], "O109": [2.56, 5.19, 1.53], "Hf172": [4.2, -2.39, 3.62], "Hf171": [3.8, 4.08, 2.56], "O89": [5.39, -2.39, 1.88], "O139": [-2.64, -4.19, 4.12], "O63": [5.18, -4.12, -0.6], "Hf173": [-3.98, -4.8, 2.71], "O64": [-3.9, 4.41, 3.94], "O243": [-5.18, -3.64, 4.25], "O136": [5.38, 5.39, 1.87]}}, "change of HSE06's formation energy in a cell of twice the area, eV": 0.12, "higher_forms_without_the_electronic_search": {"r²SCAN": [{"eV_higher": 0.32, "net_spin_moment_mu_B": 0, "new_bonds_angstrom": {"Ga11–F261": 2.13, "In26–F261": 2.3, "Zn51–F261": 1.94, "O64–Hf173": 2.15, "O89–Hf174": 2.18}, "broken_bonds_angstrom": {"In26–O211": 2.83, "Zn51–O196": 3.02, "O89–Hf173": 3.07, "O109–Hf147": 3.13}}, {"eV_higher": 0.46, "net_spin_moment_mu_B": 0, "new_bonds_angstrom": {"Ga12–F261": 2.16, "Zn51–F261": 1.95, "O64–Hf173": 2.21, "O89–Hf174": 2.26}, "broken_bonds_angstrom": {"In23–O91": 2.79, "Zn51–O196": 3.23, "O89–Hf173": 2.91, "O109–Hf147": 3.14}}]}}], "agreement_of_the_functionals": {"formation_energies_of_one_sign": "2 of 3"}, "run_times": ["r²SCAN relaxation in our DFT code (260 atoms): 227 s on 16 vCPUs (AMD EPYC).", "search of the defect's forms with the learned potential PET-MAD, 2 runs (261 atoms): 494 to 660 s each on 16 vCPUs (AMD EPYC).", "r²SCAN single point with a search for lower states in our DFT code (260 atoms): 201 s on 32 vCPUs (AMD EPYC).", "r²SCAN rough single points on the proposed forms in our DFT code, 4 runs (261 atoms): 288 to 354 s each on 16 vCPUs (AMD EPYC 9755).", "r²SCAN relaxation in our DFT code, 23 runs (260 to 261 atoms): 17 to 77 s each on one H100.", "relaxations with a learned potential, and not DFT, 4 runs (261 atoms): 13 to 24 s each on one shared H100.", "r²SCAN single point with a search for lower states in our DFT code, 3 runs (261 atoms): 18 to 25 s each on one H100.", "HSE06 relaxation in our DFT code (260 atoms): 405 s on 32 vCPUs (AMD EPYC).", "HSE06 single point with a search for lower states in our DFT code (260 atoms): 1,134 s on 32 vCPUs (AMD EPYC).", "HSE06 relaxation in our DFT code, 8 runs (261 to 521 atoms): 26 to 312 s each on one H100.", "HSE06 single point with a search for lower states in our DFT code, 5 runs (261 atoms): 62 to 303 s each on one H100.", "HISS single point with a search for lower states in our DFT code, 3 runs (261 atoms): 84 to 91 s each on one H100.", "HISS single point with a search for lower states in our DFT code (260 atoms): 1,857 s on 32 vCPUs (Intel Xeon).", "TASK single point with a search for lower states in our DFT code, 3 runs (261 atoms): 19 to 31 s each on one H100.", "TASK single point with a search for lower states in our DFT code (260 atoms): 219 s on 32 vCPUs (AMD EPYC).", "HSE06 relaxation in our DFT code (520 atoms): 54 s on one H200."]}